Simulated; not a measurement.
{"formula": "K2Na4Fe2O5", "space_group": "P4_2/mnm", "property": "a calculation that gave no result", "of": {"calculation": "magnetocrystalline anisotropy", "settings": {"functional": "r2SCAN", "self-consistent": false}}, "method": {"name": "magnetocrystalline anisotropy, for the crystal as relaxed in r²SCAN+U (U = 2.5 eV on Fe)", "program": "dft"}, "notes": ["The remaining notes are on the crystal's structure and ground state.", "In our tests on oxides, the gap in r²SCAN with a U missed measured ones by 0.5 eV on average, and was about as often too wide as too narrow.", "r²SCAN+U can choose the wrong magnetic order, or give one to a crystal that really has none."], "caution": "The crystal's structure or ground state is in some doubt; see the notes after the results.", "structure": {"cell": {"a": 6.365, "c": 10.355}, "sites": [["K", "4f", 0.3101, 0.3101, 0], ["Na", "4d", 0, 0.5, 0.25], ["Na", "4e", 0, 0, 0.2228], ["Fe", "4g", 0.2088, 0.7912, 0], ["O", "2a", 0, 0, 0], ["O", "8j", 0.2118, 0.2118, 0.3358]], "relaxed_in": "r²SCAN+U (U = 2.5 eV on Fe)", "starting_structure": "a calculated one from the Materials Cloud three-dimensional crystals database, as copied in the data set Massive Atomic Diversity"}, "ground_state": {"method": "r²SCAN+U", "program": "dft", "energy_above_hull_meV_per_atom": 17, "magnetic_order": "antiferromagnetic"}, "notes_on_the_results": {"notes": ["The anisotropy is not settled, since the spins' response to spin–orbit coupling comes out unstable. An unstable response may be the method's fault, or the calculated collinear order may be no minimum.", "The remaining notes are on the crystal's structure and ground state.", "The lowest calculated mixture of competing phases rests on the fitted energy of Fe, with which that metal's compounds are usually off by 0.1 eV for each of its atoms, and seldom by over 0.3. Alloys and other metal-rich compounds of Fe are left out in r²SCAN+U, and one of them might lower the mixture."]}, "run_times": {"this_calculation": ["r²SCAN single point with force-theorem magnetic anisotropy, stopped by an error, 3 runs (26 atoms, 32 k-points, spin-polarised): 70 s to 2.5 min each on 16 vCPUs (AMD EPYC), summing to 5.3 min."]}}